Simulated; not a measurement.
{"formula": "Pt3Sn2Ge2", "space_group": "C2/m", "property": "orbital make-up of the electronic states", "method": {"name": "r²SCAN, with Löwdin's projections of the states", "program": "our DFT code", "known_error": "In our tests on 61 crystals, our DFT code and VASP agreed within 0.05 eV on a centre and 1 point on a share nine times in ten, but another choice of orbitals often changes a share by 10 to 60% of itself, and typically moves a centre by 0.1 eV, or by 0.3 for an early metal's d and 0.7 for a metal's p."}, "notes": ["Our DFT code projects the states on free atoms' orbitals, made orthogonal by Löwdin's method, and our own script averages over energy, so counts and shares are approximate.", "A shell's centre is the mean energy of the middle 80% of its filled states, over all its element's atoms, and its marks are the means around their 10% and 90% points. Its count includes its share of the bonds, so a formally empty shell has one too.", "Energies are from the Fermi level, and states are counted down to −12 eV, or −17 for Sn 5s, Sn 5p, Ge 4s and Ge 4p. A shell may have gaps between its marks, so its centre is a mean and needn't be a level. Weight in a distant band can pull a mark far out, and the centre too.", "Densities of states are of both spins, and are converged to about 5%, except beside narrow peaks and in dips. Those at the Fermi level are averaged over about 0.1 eV, so beside a steep edge they take in its tail.", "The rest of the states lies in shells that aren't named, such as most elements' outer s, or in no orbital, as between the atoms. Most metals' empty p shells aren't projected on, so their neighbours' counts and shares take in part of that weight.", "These states are calculated without spin–orbit coupling, which would split Pt 5d and Sn 5p."], "values": {"filled_shells": {"Pt 5d": {"electrons_per_atom": 9.0, "centre_eV": -3.81, "lower_mark_eV": -5.9, "upper_mark_eV": -2.1}, "Sn 5s": {"electrons_per_atom": 1.5, "centre_eV": -7.31, "lower_mark_eV": -9.6, "upper_mark_eV": -1.9}, "Sn 5p": {"electrons_per_atom": 2.4, "centre_eV": -3.49, "lower_mark_eV": -7.4, "upper_mark_eV": -0.5}, "Ge 4s": {"electrons_per_atom": 1.5, "centre_eV": -8.84, "lower_mark_eV": -11.5, "upper_mark_eV": -2.4}, "Ge 4p": {"electrons_per_atom": 2.5, "centre_eV": -4.1, "lower_mark_eV": -8.2, "upper_mark_eV": -0.8}}, "states_at_the_fermi_level_per_eV_per_atom": 0.32, "mean_states_per_eV_per_atom_in_ranges_from_the_fermi_level": {"−1.5 to 0 eV": 0.4, "−0.3 to 0 eV": 0.34, "0 to 0.3 eV": 0.31, "0 to 1.5 eV": 0.33}, "shares_at_the_fermi_level_percent": {"Sn 5p": 39, "Ge 4p": 22, "Pt 5d": 21, "Ge 4s": 5, "Sn 5s": 4, "the rest": 9}, "states_at_the_fermi_level_per_eV_per_atom_of_its_element": {"Pt 5d": 0.16, "Sn 5s": 0.046, "Sn 5p": 0.45, "Ge 4s": 0.053, "Ge 4p": 0.25}}, "structure": {"cell": {"a": 13.795, "b": 3.747, "c": 5.804, "beta": 112.52}, "sites": [["Pt", "2a", 0, 0, 0], ["Pt", "4i", 0.2352, 0, 0.7952], ["Sn", "4i", 0.4241, 0, 0.2329], ["Ge", "4i", 0.1761, 0, 0.3335]], "relaxed_in": "r²SCAN", "starting_structure": "a calculated one from the Alexandria database"}, "ground_state": {"method": "r²SCAN", "program": "our DFT code", "energy_above_hull_meV_per_atom": 91, "magnetic_order": "none"}, "notes_on_the_results": {"notes": ["Within 1.5 eV of the Fermi level the density of states, per eV and atom and averaged over about 0.1 eV, is highest (0.48) at −1.30 eV. Within 1.5 eV of the Fermi level it is lowest (0.30) at +0.50 eV."]}, "run_times": {"this_property": ["Our DFT code, r²SCAN single point with density of states (7 atoms, 700 k-points, 3,888-point k-mesh for the density of states): 51 s on 16 vCPUs (Intel Xeon)."]}}